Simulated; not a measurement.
{"formula": "Li4TaNb3O12", "space_group": "R3", "property": "spin–orbit splittings at the band edges", "method": {"name": "r²SCAN with spin–orbit coupling", "program": "dft", "known_error": "In our tests on 11 semiconductors with no atom heavier than tellurium, r²SCAN's split-off energies were typically 5% under the measured ones (in Carrier and Wei, arXiv:cond-mat/0403409), while its gaps are usually too narrow, and its spin splittings have had only one test against measurement (Sakano et al., arXiv:1205.3005)."}, "notes": ["The bands, and so the gap, were made self-consistent with spin–orbit coupling, with no atom moved.", "Coordinates of k are in the reciprocal axes of the conventional cell.", "The remaining notes are on the crystal's structure and ground state.", "In a wide-gap oxide of Ti, V, Nb, Ta, Mo or W, the gap in r²SCAN is typically 0 to 15% below the measured edge of absorption, by our tests."], "values": {"r²SCAN_gap_without_the_coupling_eV": 4.0, "r²SCAN_gap_with_the_coupling_eV": 3.95, "valence_top_at": "near k = (0, 0, 1)", "conduction_bottom_at": "near k = (0.22, 0.36, 1.11)", "valence_spin_splitting_meV": 21, "valence_spin_splitting_coefficient_α_eV_Å": 0.24, "conduction_spin_splitting_meV": 67}, "measured": ["Measured on LiNb0.75Ta0.25O3 (alloy, R3c): band gap 4.1 eV (diffuse reflectance)."], "structure": {"cell": {"a": 5.137, "c": 27.725}, "sites": [["Li", "3a", 0, 0, 0], ["Li", "3a", 0, 0, 0.248], ["Li", "3a", 0, 0, 0.4984], ["Li", "3a", 0, 0, 0.7486], ["Ta", "3a", 0, 0, 0.3573], ["Nb", "3a", 0, 0, 0.1076], ["Nb", "3a", 0, 0, 0.6077], ["Nb", "3a", 0, 0, 0.8577], ["O", "9b", 0.0099, 0.3783, 0.4732], ["O", "9b", 0.0105, 0.6318, 0.723], ["O", "9b", 0.0101, 0.6316, 0.2232], ["O", "9b", 0.0108, 0.3799, 0.9732]], "relaxed_in": "r²SCAN", "starting_structure": "an ordered model of a disordered alloy, made by putting other elements into a structure from the Materials Project or the Crystallography Open Database and relaxing it with the learned potential PET-OMat"}, "ground_state": {"method": "r²SCAN", "program": "dft", "energy_above_hull_meV_per_atom": 1, "magnetic_order": "none"}, "notes_on_the_results": {"notes": ["Without the coupling, neither edge is a threefold level that lies clear of the other bands, so no split-off energy is given.", "Spins at the valence edge: the band's two branches lie 21 meV apart. The edge lies 0.113 Å⁻¹ from the zone-boundary point k = (0, 0, 1.5), where time reversal makes them meet, and 16 meV higher than the band there. Near that point they part by 2αk, with a linear coefficient α of 0.24 eV Å along [0 0 1] and next to nothing across it. The spins keep mostly to one axis, along [0 0 1]. Their component along it makes up 100% of their squared length, with each direction of k weighted by its splitting squared. By the same measure, Rashba's pattern makes up 0%.", "Spins at the conduction edge: the band's two branches lie 67 meV apart. The edge is a valley away from the k-points at which time reversal makes them meet, so it has no linear coefficient. Of such points the band comes nearest to the edge at Γ, 47 meV higher, near which its branches part by 2αk, with α of 0.16 eV Å along [0 0 1] and next to nothing across it."]}, "run_times": {"this_property": ["r²SCAN+SOC single point with band energies (20 atoms, 49 k-points, with a search for the band edges over many further k-points): 31 s on 16 vCPUs (AMD EPYC)."]}}